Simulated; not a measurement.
{"formula": "K4Y3MnTe8", "space_group": "R-3m", "property": "orbital make-up of the electronic states", "method": {"name": "r²SCAN+rVV10, with Löwdin's projections of the states", "program": "our DFT code", "known_error": "In our tests on 61 crystals, our DFT code and VASP agreed within 0.05 eV on a centre and 1 point on a share nine times in ten, but another choice of orbitals often changes a share by 10 to 60% of itself, and typically moves a centre by 0.1 eV, or by 0.3 for an early metal's d and 0.7 for a metal's p."}, "notes": ["Our DFT code projects the states on free atoms' orbitals, made orthogonal by Löwdin's method, and our own script averages over energy, so counts and shares are approximate.", "A shell's centre is the mean energy of the middle 80% of its filled states, over all its element's atoms, and its marks are the means around their 10% and 90% points. Its count includes its share of the bonds, so a formally empty shell has one too.", "Energies are from the Fermi level, and states are counted down to −12 eV, or −17 for K 3p, Y 4d, Te 5s and Te 5p. A shell may have gaps between its marks, so its centre is a mean and needn't be a level. Weight in a distant band can pull a mark far out, and the centre too.", "Densities of states are of both spins, and are converged to about 5%, except beside narrow peaks and in dips. Those at the Fermi level are averaged over about 0.1 eV, so beside a steep edge they take in its tail.", "The empty d shell of K isn't projected on, though those of Ca, Sr and Ba are. So the other atoms' figures take in part of that weight, and can read up to about a fifth higher than they would beside one of those three.", "The rest of the states lies in shells that aren't named, such as most elements' outer s, or in no orbital, as between the atoms. Most metals' empty p shells aren't projected on, so their neighbours' counts and shares take in part of that weight.", "The d shell of Y is wide enough to take in part of the neighbours' states, so its weight in the filled states and at the Fermi level can be too high.", "These states are calculated without spin–orbit coupling, which would split Te 5p.", "The remaining notes are on the crystal's structure and ground state.", "r²SCAN+rVV10 can give a metal moments that are too large, or that the real one lacks, and can choose the wrong order."], "caution": "The crystal's structure or ground state is in some doubt; see the notes after the results.", "values": {"filled_shells": {"K 3p": {"electrons_per_atom": 6.0, "centre_eV": -13.9, "lower_mark_eV": -14.2, "upper_mark_eV": -13.8}, "Y 4d": {"electrons_per_atom": 1.8, "centre_eV": null, "lower_mark_eV": null, "upper_mark_eV": -1.1}, "Mn 3d": {"electrons_per_atom": 5.3, "centre_eV": -3.36, "lower_mark_eV": -3.7, "upper_mark_eV": -1.7}, "Te 5s": {"electrons_per_atom": 1.8, "centre_eV": -10.25, "lower_mark_eV": -10.7, "upper_mark_eV": -9.6}, "Te 5p": {"electrons_per_atom": 4.9, "centre_eV": -1.79, "lower_mark_eV": -3.1, "upper_mark_eV": -0.7}}, "states_at_the_fermi_level_per_eV_per_atom": 0.23, "mean_states_per_eV_per_atom_in_ranges_from_the_fermi_level": {"−1.5 to 0 eV": 0.76, "−0.3 to 0 eV": 0.27, "0 to 0.3 eV": 0.21, "0 to 1.5 eV": 0.042}, "shares_at_the_fermi_level_percent": {"Te 5p": 81, "Mn 3d": 11, "Y 4d": 5, "Te 5s": 1, "the rest": 3}, "states_at_the_fermi_level_per_eV_per_atom_of_its_element": {"Y 4d": 0.059, "Mn 3d": 0.4, "Te 5s": 0.005, "Te 5p": 0.37}}, "structure": {"cell": {"a": 8.802, "c": 24.321}, "sites": [["K", "3a", 0, 0, 0], ["K", "9e", 0.5, 0, 0], ["Y", "9d", 0.5, 0, 0.5], ["Mn", "3b", 0, 0, 0.5], ["Te", "6c", 0, 0, 0.2381], ["Te", "18h", 0.1594, 0.8406, 0.568]], "relaxed_in": "r²SCAN+rVV10", "starting_structure": "a calculated one from the Alexandria database"}, "ground_state": {"method": "r²SCAN+rVV10", "program": "our DFT code", "energy_above_hull_meV_per_atom": 53, "magnetic_order": "ferromagnetic", "kind_of_order_is_decided_in_this_method": false}, "notes_on_the_results": {"notes": ["Part of Y 4d lies far down, among the s bands, which pull its lower mark down to −8.9 eV, and can pull its centre too, which comes out at −2.51 eV, so neither is given as a value.", "Within 1.5 eV of the Fermi level the density of states, per eV and atom and averaged over about 0.1 eV, is highest (2.07) at the lower end of that range. Unaveraged, it is under 0.002, as in a gap or a very light band, from about +0.23 to +1.53 eV.", "The remaining notes are on the crystal's structure and ground state.", "The magnetic order is undecided, since the lowest states are too close to rank with confidence.", "The Mn ions lie on a symmetry axis and, by a rough count from the net moment, may have their d level partly filled. Uniform strains that split it led to no clearly lower state, but no run started from a Jahn–Teller distortion that alternates from ion to ion. So r²SCAN+rVV10 could have missed a gap that needs such a distortion, or an order of the orbitals or charges.", "The ground state's Fermi level lies about 0.2 eV below a gap of about 1.3 eV, with 1 hole between them for every 16 atoms.", "Spin–orbit coupling takes the ground state's density of states at the Fermi level from 0.23 to 0.30 per eV per atom."]}, "run_times": {"this_property": ["Our DFT code, r²SCAN+rVV10 single point with density of states (16 atoms, 5×5×5 k-mesh, 9×9×9 k-mesh for the density of states, spin-polarised): 2.7 min on 16 vCPUs (Intel Xeon)."]}}